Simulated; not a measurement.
{"property": "XPS core-level shifts at a defect", "host": "monoclinic HfO₂", "formula": "HfO2", "space_group": "P2_1/c", "defect": "Ag on a site of Hf", "symbol": "Ag_Hf(-3)", "charge": -3, "series": ["Core-level shifts of the host's atoms around a guest on a site of Hf in monoclinic HfO₂"], "method": "Every value is calculated by DFT, and not measured, in the plane-wave PAW program VASP 6.6.1. The cell has 144 sites, on a lattice from r²SCAN in our DFT code, with one mean-value k-point, a cutoff of 410 eV and the PAW files Ag, Hf_sv_GW and O. The start is the lowest state of this charge in an earlier search of many sites, shapes and spins, in r²SCAN and HSE06. Its relaxation is in the meta-GGA r²SCAN, as a closed shell. That state's bonds, charges and core levels are used to choose at most three atoms, within 5.5 Å of the defect. On that structure, r²SCAN, the screened hybrid HSE06 and the GGA PBEsol give each one's binding energy as the difference of two total energies (ΔSCF), without and with a whole core hole. Its electron leaves the cell, the valence electrons relax, and the atoms and the other core electrons are held. The hole has no spin, and there is no spin–orbit coupling. Such an energy holds a constant of the PAW file, so only its shift is given, from a reference in the same supercell. Our own code aligns each cell with the perfect one by its far atoms' core levels, and takes out the potential of a charged defect's images, as Kumagai and Oba's point charges (Phys. Rev. B 89, 195205) in the crystal's calculated static permittivity. Bader charges are from critic2, with the smooth valence density summed in the whole density's basins, so they can differ from all-electron ones. The warm-ups start from neutral atoms' density, which in a charged cell draws a harmless warning from VASP's mixer (BRMIX).", "definitions": "A positive shift is to a higher binding energy. It's that between two peaks of one sample, with one Fermi level, in the limit of few defects. A defect that moves the Fermi level also moves all the peaks together, which isn't counted. A charged defect's own potential is counted, with no screening by free carriers or by a nearby defect of the other sign. The initial-state part is from the Kohn–Sham core level in the ground state, and the screening part is the rest, which is negative where the electrons screen the hole better than at the reference. The final state is the one that an SCF with a closed shell reached, and there are no satellites, widths or intensities. Few atoms lie beside a dilute defect, so a shift doesn't show that its peak could be seen. A small v is a vacancy.", "lab_check": "This method missed its lab check, whose mark was a mean miss of 25%. On 36 shifts of a host's atom with one or two known bonds changed, r²SCAN's mean miss was 0.63 eV, or 56% of the measured shifts' mean size (59% in HSE06 and 52% in PBEsol). Of the 34 that were measured at 0.3 eV or more, it gave 33 the right sign and 1 almost no shift, but it gave the smaller shift of Si–H in silicon the wrong sign. All are lines of O, C, Si, Ge or As, so no metal's line was checked, and none was measured at a lone defect in a bulk crystal. They are of the same bond at a surface, at an interface or in a film, where its strain, screening and charge differ. Our shift was too large in 13 of the 14 where our defect was charged (mostly O–H), and too small in 15 of the 22 where it was neutral. On 6 shifts between two forms of a guest, mostly in heavily doped or implanted samples, r²SCAN's mean miss was 2.55 eV (89%), with every sign right. Most of that miss is from two shifts in SiO₂ between forms of opposite charge, which it made about 2.5 times too large.", "known_error": "In our tests in r²SCAN, a cell about twice as large moved 35 shifts at 16 charged defects by a mean 0.02 eV (1.5% of their mean size) and at most 0.08, and 12 shifts at 6 neutral ones by a mean 0.04 eV (6%) and at most 0.15, at a deep defect in silicon. A cutoff of 600 eV with harder PAW files for the light elements moved 20 shifts by a mean 0.01 eV (0.7%). Like atoms' core levels in the perfect cells differ by up to 0.04 eV, and mostly by under 0.01, so a shift of under 0.1 eV means little. Searching 47 defects again, with three times the random moves, found a state that was over 0.1 eV lower at 5 of their 154 stable charges (3%), all in oxides.", "notes": ["Ag's own line isn't given, as this defect is the reference for Ag's other forms in this crystal.", "In our tests on a few gas molecules, this PAW file for Hf, with its frozen core, made Hf 4f shifts from the HfO₂ molecule's line about 0.3 eV (19%) larger than all-electron ΔSCF's in PySCF."], "lines": [{"line": "O 1s", "atom": "O3", "which": "the O whose bonds the defect changes most, or one of several such, which is on or near a site of its own, 2.3 Å from the nearest part of the defect", "neighbours_in_r²SCAN": "2 Hf at 1.94 to 2.02 Å and 1 Ag at 2.25 Å", "Bader_charge_in_r²SCAN_e": -1.23, "against": "the line of O on the same kind of site in the perfect crystal", "shift_eV": {"r²SCAN": -1.35, "HSE06": -1.4, "PBEsol": -1.28}, "shift_from_the_mean_line_of_all_its_sites_eV": {"r²SCAN": -1.59, "HSE06": -1.66, "PBEsol": -1.52}, "agreement_between_methods": "The three methods agree on the sign. They span 0.12 eV, or 9% of their mean size.", "parts_in_r²SCAN_eV": {"initial_state": -1.2, "screening": -0.15}, "alignment_and_images_included_in_r²SCAN_eV": -0.58, "reference_sites_in_r²SCAN": [{"share": 0.5, "neighbours": "4 Hf at 2.14 to 2.25 Å", "Bader_charge_e": -1.35, "shift_from_the_mean_eV": 0.24}, {"is_this_atom's": true, "share": 0.5, "neighbours": "3 Hf at 2.04 to 2.14 Å", "Bader_charge_e": -1.29, "shift_from_the_mean_eV": -0.24}]}, {"line": "Hf 4f", "atom": "Hf17", "which": "of the Hf at and around the defect, the one with the largest initial-state shift, which is on or near a site of its own, 3.9 Å from the nearest part of the defect", "neighbours_in_r²SCAN": "7 O at 1.93 to 2.33 Å", "Bader_charge_in_r²SCAN_e": 2.6, "against": "the line of Hf in the perfect crystal", "shift_eV": {"r²SCAN": -0.91, "HSE06": -0.9, "PBEsol": -0.89}, "agreement_between_methods": "The three methods agree on the sign. They span 0.02 eV, or 2% of their mean size.", "parts_in_r²SCAN_eV": {"initial_state": -0.85, "screening": -0.06}, "alignment_and_images_included_in_r²SCAN_eV": -0.55, "reference_sites_in_r²SCAN": [{"neighbours": "7 O at 2.04 to 2.25 Å", "Bader_charge_e": 2.65}]}], "structure_in_r²SCAN": {"shape": "One Ag lies on a 7-fold site of Hf, with 7 O at 2.25 to 2.52 Å.", "largest_force_eV_per_Å": 0.03, "triplet_above_the_closed_shell_at_this_structure_and_k_point_eV": 3.44, "nearest_and_most_shifted_atoms": {"columns": "atom, x, y and z (Å from the defect's middle), Bader charge (e), and initial-state shift (eV; Hf 4f and O 1s) from its own site in the perfect crystal, or for one of the defect's own atoms from its reference", "rows": ["Ag1 0.000 0.000 0.000 +0.70 –", "O2 -1.964 -1.033 -0.375 -1.23 -1.12", "O3 -1.180 1.799 0.668 -1.23 -1.20", "O4 0.752 -1.544 1.525 -1.30 -0.99", "O5 1.234 -1.634 -1.336 -1.30 -0.93", "O6 -0.760 0.721 -2.251 -1.25 -1.12", "O7 1.273 1.251 1.744 -1.32 -1.12", "O8 1.773 1.325 -1.206 -1.32 -1.18", "Hf9 -2.412 -0.353 -2.215 +2.62 -0.83", "Hf10 2.204 -2.492 0.380 +2.64 -0.60", "Hf11 -0.455 2.218 2.511 +2.63 -0.75", "Hf12 2.150 2.606 0.362 +2.65 -0.63", "Hf13 2.608 -0.344 -2.221 +2.65 -0.65", "Hf14 1.770 -0.347 2.984 +2.64 -0.61", "Hf15 0.443 2.209 -2.674 +2.62 -0.78", "O16 3.411 -0.995 -0.336 -1.29 -0.62", "Hf17 -2.929 -2.524 0.375 +2.60 -0.85", "O18 -4.209 -1.492 -1.271 -1.36 -0.86"]}, "primitive_cell_Å": ["5.1136 0.0000 -0.0068", "0.0000 5.1816 0.0000", "-0.8647 0.0000 5.2237"], "supercell_matrix": [[-1, 2, -1], [1, 2, 1], [2, -1, -1]], "nearest_image_Å": 12.4}, "run_times": ["r²SCAN relaxation in VASP, with core levels and a triplet's single point (144 atoms): 773 s on 16 vCPUs (AMD EPYC).", "r²SCAN relaxation of the perfect cell in VASP, with core levels and Bader charges (144 atoms): 341 s on 16 vCPUs (AMD EPYC).", "r²SCAN single point in VASP, and its Bader charges in critic2, 2 runs (144 atoms): 256 to 274 s each on 16 vCPUs (AMD EPYC).", "r²SCAN single points without a core hole and with each, in VASP, from a semilocal warm-up, 3 runs (144 atoms): 580 to 1,008 s each on 16 vCPUs (AMD EPYC).", "HSE06 single point without a core hole, in VASP, from a semilocal warm-up, 2 runs (144 atoms): 1,096 to 1,906 s each on 16 vCPUs (AMD EPYC, Intel Xeon).", "HSE06 single point with a core hole, in VASP, from a semilocal warm-up, 5 runs (144 atoms): 1,254 to 1,730 s each on 16 vCPUs (AMD EPYC, Intel Xeon).", "PBEsol single points without a core hole and with each, in VASP, from a semilocal warm-up, 3 runs (144 atoms): 367 to 549 s each on 16 vCPUs (AMD EPYC).", "PBEsol single point without a core hole, in VASP, from a semilocal warm-up (144 atoms): 222 s on 16 vCPUs (AMD EPYC)."]}